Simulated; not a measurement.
{"formula": "Ni3AuN", "space_group": "Pm-3m", "property": "relaxed structure and formation energy", "method": {"name": "r²SCAN", "program": "dft", "known_error": "On magnetic metals in our tests, it missed measured formation enthalpies by 0.08 eV per atom and volumes by 2% on average. Its competing phases and elements may have used one too. Put on one zero, their energies agreed within 0.13 meV per atom in nine of ten, but about one magnetic run in fifty ended in another state."}, "notes": ["A learned potential took the relaxation's first steps, and DFT finished it. No distortion of lower symmetry was looked for, except any that an order of spins or orbitals brings, so the crystal may be unstable against one.", "The values with spin–orbit coupling rest on a further run, with no atom moved and the spins started along c. All the others leave it out.", "The hull is built from a list of measured and predicted phases of these elements, in the same method. Most of those were relaxed by a learned potential and then loosely by DFT, which in a few left the potential's cell as it was.", "In our tests the cohesive energies of 22 transition metals missed by 0.4 eV per atom on average, and a compound carries its elements' errors in proportion.", "The states at the Fermi level are averaged over about 0.1 eV.", "The formation energy is relative to ferromagnetic fcc Ni, fcc Au and N₂ molecules.", "Our list of phases has no other structure of this formula, so none was compared."], "caution": "Some of these results are doubtful; see the notes after them.", "structure": {"cell": {"a": 3.801}, "sites": [["Ni", "3c", 0, 0.5, 0.5], ["Au", "1a", 0, 0, 0], ["N", "1b", 0.5, 0.5, 0.5]], "relaxed_in": "r²SCAN", "before_relaxation": {"source": "a calculated one, made by putting other elements into a structure from the Materials Project or the Crystallography Open Database and relaxing it with the learned potential PET-OMat", "space_group": "Pm-3m", "cell": {"a": 3.829}, "sites": [["Ni", "3c", 0, 0.5, 0.5], ["Au", "1a", 0, 0, 0], ["N", "1b", 0.5, 0.5, 0.5]]}}, "values": {"formation_energy_eV_per_atom": -0.044, "energy_above_hull_meV_per_atom": 0, "cohesive_energy_eV_per_atom": 4.48, "band_gap_eV": 0.0, "states_at_fermi_level_per_eV_per_atom": 0.77, "unenhanced_sommerfeld_coefficient_mJ_per_K2_per_mol_of_atoms": 1.81, "density_g_per_cm3": 11.71, "volume_Å3_per_atom": 10.98, "magnetic_order": "ferromagnetic", "kind_of_order_is_decided_in_this_method": true, "net_moment_μB_per_formula_unit": 0.87, "formation_energy_with_spin_orbit_eV_per_atom": -0.051, "band_gap_with_spin_orbit_eV": 0.0, "states_at_fermi_level_with_spin_orbit_per_eV_per_atom": 0.88, "dimensions_of_bonding": 3, "is_polar": false, "nearest_neighbours_Å": {"Ni–N": 1.9, "Ni–Au": 2.69}, "neighbours": {"Ni": "2 N at 1.90 Å (180° apart), 8 Ni at 2.69 Å and 4 Au at 2.69 Å", "Au": "12 Ni at 2.69 Å [cuboctahedron]", "N": "6 Ni at 1.90 Å [NNi₆ octahedron]"}, "shortest_distances_of_other_pairs_Å": {"Au–Au": 3.8}, "lowest_mixture_of_other_formulas": [{"formula": "Ni", "share_of_atoms": 0.6}, {"formula": "N2", "space_group": "Pa-3", "share_of_atoms": 0.2, "formation_energy_eV_per_atom": -0.016, "structure_is_from": "the Materials Project"}, {"formula": "Au", "share_of_atoms": 0.2}], "energy_above_that_mixture_meV_per_atom": -41}, "notes_on_the_results": {"notes": ["The relaxed crystal is itself among the listed phases, one built by analogy with a form of Ni₃CuN.", "DFT often gives a metal weak moments that the real one lacks, so this one's may not be real."]}, "run_times": {"relaxation_and_ground_state": ["r²SCAN single point, 10 runs: from 5 s (5 atoms, 864 k-points, light settings) to 67 s (10 atoms, 432 k-points, spin-polarised, light settings) on 4 vCPUs (AMD EPYC), summing to 3.9 min.", "r²SCAN relaxation (5 atoms, 686 k-points, spin-polarised, 5 steps): 12 s on 4 vCPUs (AMD EPYC).", "r²SCAN single point with band energies (5 atoms, 1,458 k-points, bands at 140 k-points, spin-polarised): 12 s on 4 vCPUs (AMD EPYC).", "r²SCAN single point with density of states (5 atoms, 500 k-points, 4,000-point k-mesh for the density of states, spin-polarised): 11 s on 4 vCPUs (AMD EPYC).", "r²SCAN+SOC single point with density of states (5 atoms, 500 k-points, 4,000-point k-mesh for the density of states): 44 s on 16 vCPUs (AMD EPYC).", "Together these used 30 vCPU-minutes."]}}